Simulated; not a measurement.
{"material": "amorphous Ga₀.₆Ta₀.₄O₁.₉ on 4H-SiC", "family": "amorphous insulators on GaN and silicon carbide", "design": {"channel": "4H-SiC", "host": "Ga", "guest": "Ta", "share": 0.4, "nitrogen": 0}, "what": "one periodic stack of amorphous Ga₀.₆Ta₀.₄O₁.₉ and 4H-SiC(0001), with two interfaces", "formula": "Ga22Ta14C120H24O80Si120", "method": "Quenched from the melt with the learned potential PET-MAD, and partly relaxed in r²SCAN with the channel's inner planes held. The barriers use this stack's line-up, HSE06 edges for the channel, and dielectric-dependent PBE0 edges for the vibrating glass. The channel is two mirrored halves, whose backs are capped with hydrogen and face each other across a gap.", "check_against_measurements": {"summary": "Barriers for holes were compared with 18 photoemission values from three groups, mostly of simple oxides on GaN. A change of insulator within one group's values was 0.63 eV off, against 1.03 eV for predicting no change, but among the metal oxides alone it was hardly better than predicting no change. Barriers for electrons failed the same check (1.6 eV off, no better than no change), and oxynitrides, the interface's own dipole and the other properties are unchecked.", "properties": {"barrier for holes": {"bar": "missed, with an error in a change of 0.63 eV, where 0.5 was allowed and predicting no change gives 1.03", "least_change_taken_as_resolved": "0.65 eV"}}, "failed": {"barrier for electrons": "an error in a change of 1.63 eV, against a bar of 0.50 and 1.60 for predicting no change"}}, "known_limit": "Against 12 measured cases on GaN and SiC, ten of this method's conduction edges were within about 0.8 eV, as often high as low. MgO's was about 3 eV too low, and that of an oxide of Al and Ti 1.5 eV too high. So a change in the barrier for electrons between insulators was no better than predicting none.", "caveats": ["By our own rule, a cell is partly crystallised if its cations' strongest Bragg peak is over half a perfect crystal's. Glassy ones have 0.15 to 0.4 of it, and some lie between.", "The hybrid's gaps of these glasses can miss those of real films by about 2 eV either way. Silica's is 9.9 eV against a measured 8.9 (Afanas'ev and Stesmans, 2000), and MgO's barriers on GaN are 2.3 eV for holes and 0.1 for electrons, against a measured 1.2 and 2.8 (Supardan and colleagues, 2019)."], "quench_ps": 14.7, "partly_crystallised": false, "strongest_bragg_peak_of_the_cations": 0.284, "barriers_ev": {"electrons": 0.011, "holes": 2.739}, "r2scan_gap_at_one_k_point_ev": 1.577, "largest_force_left_ev_angstrom": 0.067, "structure_from_learned_potential": {"lattice_angstrom": [[9.228, 5.328, 0.0], [-9.228, 5.328, 0.0], [0.0, 0.0, 45.28]], "sites_fractional": [["Si", 0.9972, 0.5026, 0.606], ["Si", 0.165, 0.8345, 0.6041], ["Si", 0.9964, 0.0006, 0.6041], ["Si", 0.1667, 0.3316, 0.6066], ["Si", 0.3259, 0.6644, 0.6064], ["Si", 0.3316, 0.1672, 0.6043], ["Si", 0.4981, 0.5026, 0.6055], ["Si", 0.6665, 0.8375, 0.6057], ["Si", 0.4965, 0.0021, 0.6053], ["Si", 0.6672, 0.338, 0.6051], ["Si", 0.8333, 0.6704, 0.6046], ["Si", 0.8328, 0.1674, 0.6051], ["C", 0.1631, 0.6667, 0.5913], ["C", 0.3314, 0.0007, 0.5906], ["C", 0.1648, 0.1665, 0.5911], ["C", 0.3305, 0.5009, 0.592], ["C", 0.496, 0.8328, 0.5929], ["C", 0.4992, 0.3351, 0.5916], ["C", 0.6659, 0.6698, 0.5918], ["C", 0.8316, 0.0018, 0.5904], ["C", 0.6656, 0.1688, 0.5921], ["C", 0.8329, 0.5027, 0.5911], ["C", 0.9993, 0.8356, 0.5908], ["C", 0.0001, 0.3363, 0.5928], ["Si", 0.1659, 0.6662, 0.5497], ["Si", 0.3329, 0.0, 0.5493], ["Si", 0.1663, 0.1667, 0.5496], ["Si", 0.3326, 0.5002, 0.5502], ["Si", 0.499, 0.8328, 0.5503], ["Si", 0.4999, 0.3337, 0.5498], ["Si", 0.6665, 0.6674, 0.5499], ["Si", 0.833, 0.0002, 0.5493], ["Si", 0.6664, 0.167, 0.55], ["Si", 0.8335, 0.5005, 0.5496], ["Si", 0.9999, 0.8338, 0.5493], ["Si", 0.0003, 0.3341, 0.5503], ["C", 0.1667, 0.5, 0.5358], ["C", 0.3333, 0.8333, 0.5358], ["C", 0.1667, 1.0, 0.5358], ["C", 0.3333, 0.3333, 0.5358], ["C", 0.5, 0.6667, 0.5358], ["C", 0.5, 0.1667, 0.5358], ["C", 0.6667, 0.5, 0.5358], ["C", 0.8333, 0.8333, 0.5358], ["C", 0.6667, 1.0, 0.5358], ["C", 0.8333, 0.3333, 0.5358], ["C", 0.0, 0.6667, 0.5358], ["C", 0.0, 0.1667, 0.5358], ["Si", 0.1667, 0.5, 0.494], ["Si", 0.3333, 0.8333, 0.494], ["Si", 0.1667, 1.0, 0.494], ["Si", 0.3333, 0.3333, 0.494], ["Si", 0.5, 0.6667, 0.494], ["Si", 0.5, 0.1667, 0.494], ["Si", 0.6667, 0.5, 0.494], ["Si", 0.8333, 0.8333, 0.494], ["Si", 0.6667, 1.0, 0.494], ["Si", 0.8333, 0.3333, 0.494], ["Si", 0.0, 0.6667, 0.494], ["Si", 0.0, 0.1667, 0.494], ["C", 0.1667, 0.6667, 0.4801], ["C", 0.3333, 0.0, 0.4801], ["C", 0.1667, 0.1667, 0.4801], ["C", 0.3333, 0.5, 0.4801], ["C", 0.5, 0.8333, 0.4801], ["C", 0.5, 0.3333, 0.4801], ["C", 0.6667, 0.6667, 0.4801], ["C", 0.8333, 0.0, 0.4801], ["C", 0.6667, 0.1667, 0.4801], ["C", 0.8333, 0.5, 0.4801], ["C", 0.0, 0.8333, 0.4801], ["C", 0.0, 0.3333, 0.4801], ["Si", 0.1667, 0.6667, 0.4384], ["Si", 0.3333, 0.0, 0.4384], ["Si", 0.1667, 0.1667, 0.4384], ["Si", 0.3333, 0.5, 0.4384], ["Si", 0.5, 0.8333, 0.4384], ["Si", 0.5, 0.3333, 0.4384], ["Si", 0.6667, 0.6667, 0.4384], ["Si", 0.8333, 0.0, 0.4384], ["Si", 0.6667, 0.1667, 0.4384], ["Si", 0.8333, 0.5, 0.4384], ["Si", 0.0, 0.8333, 0.4384], ["Si", 0.0, 0.3333, 0.4384], ["C", 1.0, 0.5, 0.4246], ["C", 0.1667, 0.8333, 0.4246], ["C", 0.0, 0.0, 0.4246], ["C", 0.1667, 0.3333, 0.4246], ["C", 0.3333, 0.6667, 0.4246], ["C", 0.3333, 0.1667, 0.4246], ["C", 0.5, 0.5, 0.4246], ["C", 0.6667, 0.8333, 0.4246], ["C", 0.5, 1.0, 0.4246], ["C", 0.6667, 0.3333, 0.4246], ["C", 0.8333, 0.6667, 0.4246], ["C", 0.8333, 0.1667, 0.4246], ["Si", 1.0, 0.5, 0.3828], ["Si", 0.1667, 0.8333, 0.3828], ["Si", 0.0, 0.0, 0.3828], ["Si", 0.1667, 0.3333, 0.3828], ["Si", 0.3333, 0.6667, 0.3828], ["Si", 0.3333, 0.1667, 0.3828], ["Si", 0.5, 0.5, 0.3828], ["Si", 0.6667, 0.8333, 0.3828], ["Si", 0.5, 1.0, 0.3828], ["Si", 0.6667, 0.3333, 0.3828], ["Si", 0.8333, 0.6667, 0.3828], ["Si", 0.8333, 0.1667, 0.3828], ["C", 0.1667, 0.6667, 0.3689], ["C", 0.3333, 0.0, 0.3689], ["C", 0.1667, 0.1667, 0.3689], ["C", 0.3333, 0.5, 0.3689], ["C", 0.5, 0.8333, 0.3689], ["C", 0.5, 0.3333, 0.3689], ["C", 0.6667, 0.6667, 0.3689], ["C", 0.8333, 0.0, 0.3689], ["C", 0.6667, 0.1667, 0.3689], ["C", 0.8333, 0.5, 0.3689], ["C", 0.0, 0.8333, 0.3689], ["C", 0.0, 0.3333, 0.3689], ["H", 0.1667, 0.6667, 0.3452], ["H", 0.3333, 0.0, 0.3452], ["H", 0.1667, 0.1667, 0.3452], ["H", 0.3333, 0.5, 0.3452], ["H", 0.5, 0.8333, 0.3452], ["H", 0.5, 0.3333, 0.3452], ["H", 0.6667, 0.6667, 0.3452], ["H", 0.8333, 0.0, 0.3452], ["H", 0.6667, 0.1667, 0.3452], ["H", 0.8333, 0.5, 0.3452], ["H", 0.0, 0.8333, 0.3452], ["H", 0.0, 0.3333, 0.3452], ["Si", 0.9968, 0.503, 0.001], ["Si", 0.1702, 0.8365, 0.9987], ["Si", 0.0059, 0.0035, 0.9988], ["Si", 0.1598, 0.3397, 0.9979], ["Si", 0.3347, 0.6739, 0.998], ["Si", 0.3317, 0.1695, 0.9997], ["Si", 0.4989, 0.5033, 0.9991], ["Si", 0.671, 0.8408, 0.999], ["Si", 0.5032, 0.0029, 0.9988], ["Si", 0.666, 0.3356, 0.9993], ["Si", 0.8341, 0.6689, 0.0015], ["Si", 0.8362, 0.1695, 0.0011], ["C", 0.1671, 0.6697, 0.0133], ["C", 0.3351, 0.0034, 0.0131], ["C", 0.167, 0.1732, 0.0128], ["C", 0.3312, 0.5043, 0.0121], ["C", 0.5021, 0.8365, 0.0134], ["C", 0.4988, 0.3351, 0.0137], ["C", 0.6667, 0.6711, 0.0131], ["C", 0.8385, 0.0031, 0.0136], ["C", 0.6677, 0.169, 0.0134], ["C", 0.8307, 0.5011, 0.0147], ["C", 0.0036, 0.8367, 0.0136], ["C", 0.9978, 0.3373, 0.0149], ["Si", 0.1671, 0.6674, 0.0552], ["Si", 0.3337, 0.0006, 0.0551], ["Si", 0.1667, 0.1683, 0.0549], ["Si", 0.3326, 0.5008, 0.0545], ["Si", 0.5003, 0.8336, 0.0551], ["Si", 0.4996, 0.3333, 0.0553], ["Si", 0.6662, 0.6675, 0.0552], ["Si", 0.8345, 0.0003, 0.0554], ["Si", 0.6665, 0.1669, 0.0553], ["Si", 0.8326, 0.4997, 0.0559], ["Si", 0.0012, 0.8343, 0.0553], ["Si", 0.9998, 0.334, 0.0558], ["C", 0.1667, 0.5, 0.0694], ["C", 0.3333, 0.8333, 0.0694], ["C", 0.1667, 1.0, 0.0694], ["C", 0.3333, 0.3333, 0.0694], ["C", 0.5, 0.6667, 0.0694], ["C", 0.5, 0.1667, 0.0694], ["C", 0.6667, 0.5, 0.0694], ["C", 0.8333, 0.8333, 0.0694], ["C", 0.6667, 1.0, 0.0694], ["C", 0.8333, 0.3333, 0.0694], ["C", 0.0, 0.6667, 0.0694], ["C", 0.0, 0.1667, 0.0694], ["Si", 0.1667, 0.5, 0.1112], ["Si", 0.3333, 0.8333, 0.1112], ["Si", 0.1667, 1.0, 0.1112], ["Si", 0.3333, 0.3333, 0.1112], ["Si", 0.5, 0.6667, 0.1112], ["Si", 0.5, 0.1667, 0.1112], ["Si", 0.6667, 0.5, 0.1112], ["Si", 0.8333, 0.8333, 0.1112], ["Si", 0.6667, 1.0, 0.1112], ["Si", 0.8333, 0.3333, 0.1112], ["Si", 0.0, 0.6667, 0.1112], ["Si", 0.0, 0.1667, 0.1112], ["C", 0.1667, 0.6667, 0.1251], ["C", 0.3333, 0.0, 0.1251], ["C", 0.1667, 0.1667, 0.1251], ["C", 0.3333, 0.5, 0.1251], ["C", 0.5, 0.8333, 0.1251], ["C", 0.5, 0.3333, 0.1251], ["C", 0.6667, 0.6667, 0.1251], ["C", 0.8333, 0.0, 0.1251], ["C", 0.6667, 0.1667, 0.1251], ["C", 0.8333, 0.5, 0.1251], ["C", 0.0, 0.8333, 0.1251], ["C", 0.0, 0.3333, 0.1251], ["Si", 0.1667, 0.6667, 0.1668], ["Si", 0.3333, 0.0, 0.1668], ["Si", 0.1667, 0.1667, 0.1668], ["Si", 0.3333, 0.5, 0.1668], ["Si", 0.5, 0.8333, 0.1668], ["Si", 0.5, 0.3333, 0.1668], ["Si", 0.6667, 0.6667, 0.1668], ["Si", 0.8333, 0.0, 0.1668], ["Si", 0.6667, 0.1667, 0.1668], ["Si", 0.8333, 0.5, 0.1668], ["Si", 0.0, 0.8333, 0.1668], ["Si", 0.0, 0.3333, 0.1668], ["C", 1.0, 0.5, 0.1806], ["C", 0.1667, 0.8333, 0.1806], ["C", 0.0, 0.0, 0.1806], ["C", 0.1667, 0.3333, 0.1806], ["C", 0.3333, 0.6667, 0.1806], ["C", 0.3333, 0.1667, 0.1806], ["C", 0.5, 0.5, 0.1806], ["C", 0.6667, 0.8333, 0.1806], ["C", 0.5, 1.0, 0.1806], ["C", 0.6667, 0.3333, 0.1806], ["C", 0.8333, 0.6667, 0.1806], ["C", 0.8333, 0.1667, 0.1806], ["Si", 1.0, 0.5, 0.2224], ["Si", 0.1667, 0.8333, 0.2224], ["Si", 0.0, 0.0, 0.2224], ["Si", 0.1667, 0.3333, 0.2224], ["Si", 0.3333, 0.6667, 0.2224], ["Si", 0.3333, 0.1667, 0.2224], ["Si", 0.5, 0.5, 0.2224], ["Si", 0.6667, 0.8333, 0.2224], ["Si", 0.5, 1.0, 0.2224], ["Si", 0.6667, 0.3333, 0.2224], ["Si", 0.8333, 0.6667, 0.2224], ["Si", 0.8333, 0.1667, 0.2224], ["C", 0.1667, 0.6667, 0.2364], ["C", 0.3333, 0.0, 0.2364], ["C", 0.1667, 0.1667, 0.2364], ["C", 0.3333, 0.5, 0.2364], ["C", 0.5, 0.8333, 0.2364], ["C", 0.5, 0.3333, 0.2364], ["C", 0.6667, 0.6667, 0.2364], ["C", 0.8333, 0.0, 0.2364], ["C", 0.6667, 0.1667, 0.2364], ["C", 0.8333, 0.5, 0.2364], ["C", 0.0, 0.8333, 0.2364], ["C", 0.0, 0.3333, 0.2364], ["H", 0.1667, 0.6667, 0.26], ["H", 0.3333, 0.0, 0.26], ["H", 0.1667, 0.1667, 0.26], ["H", 0.3333, 0.5, 0.26], ["H", 0.5, 0.8333, 0.26], ["H", 0.5, 0.3333, 0.26], ["H", 0.6667, 0.6667, 0.26], ["H", 0.8333, 0.0, 0.26], ["H", 0.6667, 0.1667, 0.26], ["H", 0.8333, 0.5, 0.26], ["H", 0.0, 0.8333, 0.26], ["H", 0.0, 0.3333, 0.26], ["O", 0.1649, 0.0102, 0.6817], ["O", 0.6749, 0.7348, 0.8664], ["Ga", 0.7274, 0.3695, 0.7392], ["O", 0.6115, 0.4514, 0.8546], ["Ta", 0.9091, 0.6368, 0.9295], ["O", 0.4607, 0.1475, 0.698], ["O", 0.3878, 0.5238, 0.8794], ["Ga", 0.7236, 0.5168, 0.8217], ["O", 0.1787, 0.7474, 0.7576], ["O", 0.124, 0.4578, 0.8538], ["Ta", 0.9767, 0.3535, 0.9354], ["O", 0.706, 0.0357, 0.6983], ["O", 0.9477, 0.498, 0.9127], ["O", 0.171, 0.3184, 0.642], ["Ta", 0.5685, 0.5286, 0.8858], ["O", 0.9082, 0.6717, 0.8084], ["O", 0.4903, 0.8815, 0.7392], ["O", 0.0978, 0.9168, 0.7885], ["O", 0.5424, 0.9125, 0.913], ["Ga", 0.4656, 0.6974, 0.7332], ["Ga", 0.6771, 0.0422, 0.738], ["O", 0.8349, 0.2038, 0.8067], ["O", 0.1092, 0.4495, 0.7939], ["O", 0.2514, 0.305, 0.8404], ["Ta", 0.6533, 0.2069, 0.8055], ["O", 0.8089, 0.3952, 0.8279], ["Ga", 0.3784, 0.2238, 0.7243], ["O", 0.0319, 0.8253, 0.9157], ["O", 0.3275, 0.1585, 0.6406], ["Ta", 0.8097, 0.4998, 0.6701], ["O", 0.1853, 0.8461, 0.9622], ["O", 0.2933, 0.6547, 0.6426], ["O", 0.3355, 0.3355, 0.7788], ["O", 0.1671, 0.1374, 0.7355], ["Ga", 0.2935, 0.6241, 0.8691], ["O", 0.0684, 0.1534, 0.7928], ["Ga", 0.5008, 0.339, 0.9473], ["O", 0.1141, 0.3747, 0.9075], ["O", 0.4812, 0.0116, 0.6412], ["Ta", 0.1432, 0.2729, 0.8756], ["O", 0.4993, 0.5067, 0.6406], ["O", 0.0325, 0.006, 0.9628], ["O", 0.6885, 0.8689, 0.9633], ["Ga", 0.5998, 0.739, 0.8298], ["O", 0.1255, 0.3455, 0.963], ["Ga", 0.0737, 0.8522, 0.8301], ["O", 0.1651, 0.8337, 0.6408], ["O", 0.0014, 0.9114, 0.8568], ["Ta", 0.8104, 0.0098, 0.6691], ["O", 0.8427, 0.1711, 0.9647], ["Ta", 0.3592, 0.8456, 0.9329], ["O", 0.3041, 0.5689, 0.7523], ["Ga", 0.3644, 0.9223, 0.761], ["O", 0.1681, 0.1432, 0.9029], ["O", 0.9632, 0.1491, 0.8616], ["O", 0.4908, 0.9862, 0.793], ["Ta", 0.3497, 0.0213, 0.6691], ["O", 0.8326, 0.0261, 0.7534], ["O", 0.223, 0.8228, 0.8339], ["Ga", 0.9902, 0.8465, 0.6665], ["O", 0.3535, 0.0884, 0.7566], ["O", 0.604, 0.5963, 0.8068], ["Ga", 0.2056, 0.3457, 0.8044], ["O", 0.848, 0.6771, 0.6408], ["O", 0.9924, 0.5166, 0.6433], ["O", 0.4974, 0.4944, 0.9636], ["O", 0.8411, 0.8561, 0.6894], ["O", 0.7645, 0.9185, 0.8228], ["Ga", 0.417, 0.9179, 0.8314], ["O", 0.6788, 0.1953, 0.7576], ["Ga", 0.1784, 0.1936, 0.6691], ["O", 0.3381, 0.3265, 0.6937], ["O", 0.9834, 0.9928, 0.6407], ["O", 0.3361, 0.6993, 0.9621], ["O", 0.5533, 0.1138, 0.8396], ["O", 0.1429, 0.557, 0.7057], ["O", 0.68, 0.5484, 0.6897], ["O", 0.5086, 0.9966, 0.9628], ["Ga", 0.8704, 0.0567, 0.7956], ["O", 0.6583, 0.337, 0.9632], ["Ga", 0.2046, 0.1132, 0.7743], ["O", 0.9823, 0.5016, 0.9648], ["Ga", 0.4814, 0.5023, 0.6795], ["O", 0.7477, 0.605, 0.9093], ["O", 0.8861, 0.7483, 0.7409], ["Ga", 0.9787, 0.3964, 0.8267], ["O", 0.6878, 0.3624, 0.6413], ["Ta", 0.7238, 0.0082, 0.9317], ["O", 0.8007, 0.3849, 0.7016], ["O", 0.4851, 0.3601, 0.9087], ["Ga", 0.7226, 0.7073, 0.7156], ["Ga", 0.5289, 0.476, 0.7727], ["O", 0.2992, 0.8414, 0.6887], ["O", 0.68, 0.8615, 0.6415], ["Ga", 0.0036, 0.1456, 0.7299], ["Ta", 0.9905, 0.725, 0.7692], ["O", 0.3295, 0.171, 0.9623], ["O", 0.0145, 0.3174, 0.7394], ["O", 0.9182, 0.5155, 0.757], ["O", 0.4341, 0.753, 0.8392], ["O", 0.8323, 0.1548, 0.641], ["O", 0.6175, 0.3617, 0.7935], ["O", 0.3225, 0.995, 0.9179], ["O", 0.8447, 0.6681, 0.9658], ["O", 0.56, 0.3853, 0.7387], ["Ta", 0.1644, 0.6636, 0.6718], ["Ta", 0.1086, 0.5071, 0.7491], ["O", 0.2729, 0.7197, 0.9005], ["O", 0.9914, 0.6811, 0.6846], ["O", 0.8209, 0.9535, 0.9065], ["O", 0.8163, 0.203, 0.9147], ["Ta", 0.1653, 0.0135, 0.9318], ["Ga", 0.8479, 0.9306, 0.8661], ["O", 0.603, 0.6579, 0.7495], ["O", 0.523, 0.6755, 0.6965], ["O", 0.999, 0.1468, 0.6888]]}, "structure_after_r2scan": {"lattice_angstrom": [[9.228, 5.328, 0.0], [-9.228, 5.328, 0.0], [0.0, 0.0, 45.28]], "sites_fractional": [["Si", 0.9982, 0.4987, 0.6057], ["Si", 0.1657, 0.8311, 0.6042], ["Si", 0.9971, 0.997, 0.604], ["Si", 0.1681, 0.3287, 0.6069], ["Si", 0.3273, 0.6614, 0.6062], ["Si", 0.332, 0.164, 0.6045], ["Si", 0.4991, 0.4996, 0.6057], ["Si", 0.6674, 0.834, 0.6058], ["Si", 0.4974, 0.9992, 0.605], ["Si", 0.6677, 0.3346, 0.6049], ["Si", 0.8339, 0.6665, 0.6048], ["Si", 0.8338, 0.1639, 0.6054], ["C", 0.1641, 0.664, 0.5913], ["C", 0.3319, 0.998, 0.5907], ["C", 0.1654, 0.1636, 0.5912], ["C", 0.3316, 0.4982, 0.5921], ["C", 0.4972, 0.8304, 0.593], ["C", 0.4995, 0.3321, 0.5918], ["C", 0.6668, 0.6668, 0.592], ["C", 0.8324, 0.9989, 0.5905], ["C", 0.6668, 0.166, 0.5923], ["C", 0.8336, 0.4996, 0.5911], ["C", 0.9999, 0.8322, 0.591], ["C", 0.0009, 0.3328, 0.593], ["Si", 0.166, 0.6658, 0.5496], ["Si", 0.3329, 0.9996, 0.5493], ["Si", 0.1663, 0.1662, 0.5496], ["Si", 0.3327, 0.4997, 0.5501], ["Si", 0.4992, 0.8323, 0.5502], ["Si", 0.4999, 0.3331, 0.5498], ["Si", 0.6667, 0.6669, 0.55], ["Si", 0.8331, 0.9997, 0.5494], ["Si", 0.6667, 0.1666, 0.5499], ["Si", 0.8336, 0.5, 0.5495], ["Si", 1.0, 0.8332, 0.5494], ["Si", 0.0005, 0.3334, 0.5503], ["C", 0.1667, 0.5, 0.5358], ["C", 0.3333, 0.8333, 0.5358], ["C", 0.1667, 1.0, 0.5358], ["C", 0.3333, 0.3333, 0.5358], ["C", 0.5, 0.6667, 0.5358], ["C", 0.5, 0.1667, 0.5358], ["C", 0.6667, 0.5, 0.5358], ["C", 0.8333, 0.8333, 0.5358], ["C", 0.6667, 1.0, 0.5358], ["C", 0.8333, 0.3333, 0.5358], ["C", 0.0, 0.6667, 0.5358], ["C", 0.0, 0.1667, 0.5358], ["Si", 0.1667, 0.5, 0.494], ["Si", 0.3333, 0.8333, 0.494], ["Si", 0.1667, 1.0, 0.494], ["Si", 0.3333, 0.3333, 0.494], ["Si", 0.5, 0.6667, 0.494], ["Si", 0.5, 0.1667, 0.494], ["Si", 0.6667, 0.5, 0.494], ["Si", 0.8333, 0.8333, 0.494], ["Si", 0.6667, 1.0, 0.494], ["Si", 0.8333, 0.3333, 0.494], ["Si", 0.0, 0.6667, 0.494], ["Si", 0.0, 0.1667, 0.494], ["C", 0.1667, 0.6667, 0.4801], ["C", 0.3333, 0.0, 0.4801], ["C", 0.1667, 0.1667, 0.4801], ["C", 0.3333, 0.5, 0.4801], ["C", 0.5, 0.8333, 0.4801], ["C", 0.5, 0.3333, 0.4801], ["C", 0.6667, 0.6667, 0.4801], ["C", 0.8333, 0.0, 0.4801], ["C", 0.6667, 0.1667, 0.4801], ["C", 0.8333, 0.5, 0.4801], ["C", 0.0, 0.8333, 0.4801], ["C", 0.0, 0.3333, 0.4801], ["Si", 0.1667, 0.6667, 0.4384], ["Si", 0.3333, 0.0, 0.4384], ["Si", 0.1667, 0.1667, 0.4384], ["Si", 0.3333, 0.5, 0.4384], ["Si", 0.5, 0.8333, 0.4384], ["Si", 0.5, 0.3333, 0.4384], ["Si", 0.6667, 0.6667, 0.4384], ["Si", 0.8333, 0.0, 0.4384], ["Si", 0.6667, 0.1667, 0.4384], ["Si", 0.8333, 0.5, 0.4384], ["Si", 0.0, 0.8333, 0.4384], ["Si", 0.0, 0.3333, 0.4384], ["C", 1.0, 0.5, 0.4246], ["C", 0.1667, 0.8333, 0.4246], ["C", 0.0, 0.0, 0.4246], ["C", 0.1667, 0.3333, 0.4246], ["C", 0.3333, 0.6667, 0.4246], ["C", 0.3333, 0.1667, 0.4246], ["C", 0.5, 0.5, 0.4246], ["C", 0.6667, 0.8333, 0.4246], ["C", 0.5, 1.0, 0.4246], ["C", 0.6667, 0.3333, 0.4246], ["C", 0.8333, 0.6667, 0.4246], ["C", 0.8333, 0.1667, 0.4246], ["Si", 1.0, 0.5, 0.3828], ["Si", 0.1667, 0.8333, 0.3828], ["Si", 0.0, 0.0, 0.3828], ["Si", 0.1667, 0.3333, 0.3828], ["Si", 0.3333, 0.6667, 0.3828], ["Si", 0.3333, 0.1667, 0.3828], ["Si", 0.5, 0.5, 0.3828], ["Si", 0.6667, 0.8333, 0.3828], ["Si", 0.5, 1.0, 0.3828], ["Si", 0.6667, 0.3333, 0.3828], ["Si", 0.8333, 0.6667, 0.3828], ["Si", 0.8333, 0.1667, 0.3828], ["C", 0.1667, 0.6667, 0.3689], ["C", 0.3333, 0.0, 0.3689], ["C", 0.1667, 0.1667, 0.3689], ["C", 0.3333, 0.5, 0.3689], ["C", 0.5, 0.8333, 0.3689], ["C", 0.5, 0.3333, 0.3689], ["C", 0.6667, 0.6667, 0.3689], ["C", 0.8333, 0.0, 0.3689], ["C", 0.6667, 0.1667, 0.3689], ["C", 0.8333, 0.5, 0.3689], ["C", 0.0, 0.8333, 0.3689], ["C", 0.0, 0.3333, 0.3689], ["H", 0.1667, 0.6667, 0.3452], ["H", 0.3333, 0.0, 0.3452], ["H", 0.1667, 0.1667, 0.3452], ["H", 0.3333, 0.5, 0.3452], ["H", 0.5, 0.8333, 0.3452], ["H", 0.5, 0.3333, 0.3452], ["H", 0.6667, 0.6667, 0.3452], ["H", 0.8333, 0.0, 0.3452], ["H", 0.6667, 0.1667, 0.3452], ["H", 0.8333, 0.5, 0.3452], ["H", 0.0, 0.8333, 0.3452], ["H", 0.0, 0.3333, 0.3452], ["Si", 0.9964, 0.5003, 0.0011], ["Si", 0.1701, 0.8339, 0.9997], ["Si", 0.0054, 0.0004, 0.9994], ["Si", 0.1614, 0.3374, 0.9987], ["Si", 0.3349, 0.671, 0.9987], ["Si", 0.3313, 0.1657, 0.0002], ["Si", 0.4986, 0.4996, 0.999], ["Si", 0.6711, 0.8381, 0.9996], ["Si", 0.5021, 0.0001, 0.9995], ["Si", 0.6663, 0.3335, 0.9997], ["Si", 0.8347, 0.6668, 0.0018], ["Si", 0.8359, 0.167, 0.001], ["C", 0.1666, 0.6666, 0.0134], ["C", 0.3348, 0.001, 0.0136], ["C", 0.1671, 0.1708, 0.0129], ["C", 0.3323, 0.5022, 0.0123], ["C", 0.5022, 0.8343, 0.0136], ["C", 0.4986, 0.3324, 0.0137], ["C", 0.6665, 0.6681, 0.0129], ["C", 0.8385, 0.0013, 0.0137], ["C", 0.6679, 0.167, 0.0133], ["C", 0.8311, 0.4991, 0.0148], ["C", 0.0033, 0.8344, 0.0139], ["C", 0.9979, 0.3351, 0.0147], ["Si", 0.1667, 0.6666, 0.0553], ["Si", 0.3337, 0.0002, 0.0554], ["Si", 0.1667, 0.1677, 0.0551], ["Si", 0.3329, 0.5004, 0.0547], ["Si", 0.5003, 0.8332, 0.0552], ["Si", 0.4995, 0.3328, 0.0553], ["Si", 0.6661, 0.6669, 0.0552], ["Si", 0.8345, 0.0001, 0.0554], ["Si", 0.6667, 0.1666, 0.0553], ["Si", 0.8326, 0.4992, 0.0559], ["Si", 0.001, 0.8338, 0.0556], ["Si", 0.9996, 0.3336, 0.0559], ["C", 0.1667, 0.5, 0.0694], ["C", 0.3333, 0.8333, 0.0694], ["C", 0.1667, 1.0, 0.0694], ["C", 0.3333, 0.3333, 0.0694], ["C", 0.5, 0.6667, 0.0694], ["C", 0.5, 0.1667, 0.0694], ["C", 0.6667, 0.5, 0.0694], ["C", 0.8333, 0.8333, 0.0694], ["C", 0.6667, 1.0, 0.0694], ["C", 0.8333, 0.3333, 0.0694], ["C", 0.0, 0.6667, 0.0694], ["C", 0.0, 0.1667, 0.0694], ["Si", 0.1667, 0.5, 0.1112], ["Si", 0.3333, 0.8333, 0.1112], ["Si", 0.1667, 1.0, 0.1112], ["Si", 0.3333, 0.3333, 0.1112], ["Si", 0.5, 0.6667, 0.1112], ["Si", 0.5, 0.1667, 0.1112], ["Si", 0.6667, 0.5, 0.1112], ["Si", 0.8333, 0.8333, 0.1112], ["Si", 0.6667, 1.0, 0.1112], ["Si", 0.8333, 0.3333, 0.1112], ["Si", 0.0, 0.6667, 0.1112], ["Si", 0.0, 0.1667, 0.1112], ["C", 0.1667, 0.6667, 0.1251], ["C", 0.3333, 0.0, 0.1251], ["C", 0.1667, 0.1667, 0.1251], ["C", 0.3333, 0.5, 0.1251], ["C", 0.5, 0.8333, 0.1251], ["C", 0.5, 0.3333, 0.1251], ["C", 0.6667, 0.6667, 0.1251], ["C", 0.8333, 0.0, 0.1251], ["C", 0.6667, 0.1667, 0.1251], ["C", 0.8333, 0.5, 0.1251], ["C", 0.0, 0.8333, 0.1251], ["C", 0.0, 0.3333, 0.1251], ["Si", 0.1667, 0.6667, 0.1668], ["Si", 0.3333, 0.0, 0.1668], ["Si", 0.1667, 0.1667, 0.1668], ["Si", 0.3333, 0.5, 0.1668], ["Si", 0.5, 0.8333, 0.1668], ["Si", 0.5, 0.3333, 0.1668], ["Si", 0.6667, 0.6667, 0.1668], ["Si", 0.8333, 0.0, 0.1668], ["Si", 0.6667, 0.1667, 0.1668], ["Si", 0.8333, 0.5, 0.1668], ["Si", 0.0, 0.8333, 0.1668], ["Si", 0.0, 0.3333, 0.1668], ["C", 1.0, 0.5, 0.1806], ["C", 0.1667, 0.8333, 0.1806], ["C", 0.0, 0.0, 0.1806], ["C", 0.1667, 0.3333, 0.1806], ["C", 0.3333, 0.6667, 0.1806], ["C", 0.3333, 0.1667, 0.1806], ["C", 0.5, 0.5, 0.1806], ["C", 0.6667, 0.8333, 0.1806], ["C", 0.5, 1.0, 0.1806], ["C", 0.6667, 0.3333, 0.1806], ["C", 0.8333, 0.6667, 0.1806], ["C", 0.8333, 0.1667, 0.1806], ["Si", 1.0, 0.5, 0.2224], ["Si", 0.1667, 0.8333, 0.2224], ["Si", 0.0, 0.0, 0.2224], ["Si", 0.1667, 0.3333, 0.2224], ["Si", 0.3333, 0.6667, 0.2224], ["Si", 0.3333, 0.1667, 0.2224], ["Si", 0.5, 0.5, 0.2224], ["Si", 0.6667, 0.8333, 0.2224], ["Si", 0.5, 1.0, 0.2224], ["Si", 0.6667, 0.3333, 0.2224], ["Si", 0.8333, 0.6667, 0.2224], ["Si", 0.8333, 0.1667, 0.2224], ["C", 0.1667, 0.6667, 0.2364], ["C", 0.3333, 0.0, 0.2364], ["C", 0.1667, 0.1667, 0.2364], ["C", 0.3333, 0.5, 0.2364], ["C", 0.5, 0.8333, 0.2364], ["C", 0.5, 0.3333, 0.2364], ["C", 0.6667, 0.6667, 0.2364], ["C", 0.8333, 0.0, 0.2364], ["C", 0.6667, 0.1667, 0.2364], ["C", 0.8333, 0.5, 0.2364], ["C", 0.0, 0.8333, 0.2364], ["C", 0.0, 0.3333, 0.2364], ["H", 0.1667, 0.6667, 0.26], ["H", 0.3333, 0.0, 0.26], ["H", 0.1667, 0.1667, 0.26], ["H", 0.3333, 0.5, 0.26], ["H", 0.5, 0.8333, 0.26], ["H", 0.5, 0.3333, 0.26], ["H", 0.6667, 0.6667, 0.26], ["H", 0.8333, 0.0, 0.26], ["H", 0.6667, 0.1667, 0.26], ["H", 0.8333, 0.5, 0.26], ["H", 0.0, 0.8333, 0.26], ["H", 0.0, 0.3333, 0.26], ["O", 0.168, 0.0005, 0.682], ["O", 0.6921, 0.7159, 0.8665], ["Ga", 0.7375, 0.3524, 0.7392], ["O", 0.6245, 0.4287, 0.8553], ["Ta", 0.915, 0.6188, 0.9317], ["O", 0.4649, 0.1355, 0.6977], ["O", 0.4058, 0.5154, 0.8792], ["Ga", 0.7354, 0.497, 0.8225], ["O", 0.1895, 0.7295, 0.7587], ["O", 0.1386, 0.444, 0.8534], ["Ta", 0.9888, 0.3465, 0.935], ["O", 0.7171, 0.0242, 0.6991], ["O", 0.9641, 0.4899, 0.9122], ["O", 0.1744, 0.315, 0.6423], ["Ta", 0.5792, 0.5077, 0.8861], ["O", 0.9206, 0.6537, 0.8085], ["O", 0.502, 0.8643, 0.7407], ["O", 0.1094, 0.9012, 0.7885], ["O", 0.5559, 0.9129, 0.9138], ["Ga", 0.4736, 0.6799, 0.734], ["Ga", 0.6884, 0.0245, 0.7387], ["O", 0.8476, 0.1845, 0.8073], ["O", 0.1208, 0.431, 0.7936], ["O", 0.2623, 0.2862, 0.8415], ["Ta", 0.6674, 0.1891, 0.8055], ["O", 0.823, 0.3783, 0.8278], ["Ga", 0.3866, 0.2123, 0.7243], ["O", 0.0301, 0.8072, 0.917], ["O", 0.3254, 0.1513, 0.641], ["Ta", 0.8143, 0.4885, 0.6698], ["O", 0.1859, 0.8411, 0.963], ["O", 0.2966, 0.6492, 0.6426], ["O", 0.3495, 0.3184, 0.7804], ["O", 0.1794, 0.1289, 0.7362], ["Ga", 0.3057, 0.6092, 0.8702], ["O", 0.0817, 0.1367, 0.7939], ["Ga", 0.4979, 0.3292, 0.9478], ["O", 0.1289, 0.3629, 0.9072], ["O", 0.4823, 0.0054, 0.641], ["Ta", 0.1501, 0.2528, 0.8764], ["O", 0.5016, 0.5012, 0.6407], ["O", 0.0315, 0.9988, 0.9632], ["O", 0.6898, 0.8639, 0.9637], ["Ga", 0.6127, 0.7205, 0.8306], ["O", 0.1305, 0.3439, 0.9635], ["Ga", 0.0864, 0.8337, 0.8302], ["O", 0.1652, 0.8277, 0.6411], ["O", 0.015, 0.8936, 0.8571], ["Ta", 0.818, 0.0022, 0.6686], ["O", 0.8462, 0.1672, 0.9644], ["Ta", 0.37, 0.8418, 0.9335], ["O", 0.3112, 0.5477, 0.7519], ["Ga", 0.3738, 0.9063, 0.7612], ["O", 0.1681, 0.1237, 0.9038], ["O", 0.9715, 0.129, 0.8618], ["O", 0.5008, 0.9734, 0.7931], ["Ta", 0.3504, 0.0101, 0.6691], ["O", 0.8455, 0.0096, 0.7537], ["O", 0.2379, 0.8081, 0.8335], ["Ga", 0.9951, 0.8371, 0.666], ["O", 0.362, 0.071, 0.7561], ["O", 0.6171, 0.5779, 0.8073], ["Ga", 0.2186, 0.3292, 0.8056], ["O", 0.8507, 0.6697, 0.6411], ["O", 0.9944, 0.5086, 0.6433], ["O", 0.4942, 0.4854, 0.9634], ["O", 0.8485, 0.8467, 0.6897], ["O", 0.7768, 0.8991, 0.8228], ["Ga", 0.4321, 0.9017, 0.8318], ["O", 0.6921, 0.1795, 0.7579], ["Ga", 0.1875, 0.1891, 0.6683], ["O", 0.3465, 0.3179, 0.694], ["O", 0.9854, 0.9862, 0.6408], ["O", 0.3373, 0.6936, 0.9626], ["O", 0.5706, 0.096, 0.8399], ["O", 0.1493, 0.5448, 0.7057], ["O", 0.6855, 0.5365, 0.69], ["O", 0.5033, 0.9912, 0.9634], ["Ga", 0.8841, 0.038, 0.796], ["O", 0.6596, 0.3354, 0.9635], ["Ga", 0.2168, 0.0983, 0.7746], ["O", 0.9808, 0.4956, 0.9644], ["Ga", 0.4895, 0.4935, 0.6794], ["O", 0.7498, 0.5775, 0.9111], ["O", 0.8929, 0.7317, 0.7415], ["Ga", 0.9926, 0.3804, 0.8265], ["O", 0.6877, 0.3548, 0.6414], ["Ta", 0.7387, 0.9997, 0.9314], ["O", 0.8063, 0.373, 0.7012], ["O", 0.483, 0.3403, 0.9087], ["Ga", 0.7328, 0.6962, 0.7159], ["Ga", 0.5414, 0.4592, 0.7734], ["O", 0.3014, 0.8311, 0.689], ["O", 0.683, 0.8544, 0.6418], ["Ga", 0.0133, 0.1305, 0.7294], ["Ta", 0.0009, 0.7103, 0.7694], ["O", 0.3282, 0.1611, 0.9627], ["O", 0.0197, 0.3003, 0.7392], ["O", 0.9283, 0.4997, 0.7571], ["O", 0.4496, 0.7384, 0.8397], ["O", 0.8353, 0.1488, 0.6415], ["O", 0.6306, 0.3436, 0.794], ["O", 0.3234, 0.9823, 0.9181], ["O", 0.8493, 0.6658, 0.9661], ["O", 0.5698, 0.3675, 0.7394], ["Ta", 0.1677, 0.6525, 0.672], ["Ta", 0.1163, 0.4894, 0.7491], ["O", 0.2905, 0.7119, 0.9007], ["O", 0.9956, 0.6698, 0.6849], ["O", 0.83, 0.9354, 0.9066], ["O", 0.836, 0.1928, 0.9134], ["Ta", 0.1645, 0.9953, 0.9335], ["Ga", 0.8611, 0.9122, 0.8666], ["O", 0.6111, 0.6399, 0.7499], ["O", 0.5327, 0.6653, 0.6972], ["O", 0.0085, 0.138, 0.6887]]}, "definitions": "The barrier for holes is the channel's valence edge less the insulator's, and that for electrons is the insulator's conduction edge less the channel's. By our own rule, the glass's valence edge passes over one filled level for every 20 anions, which in oxides usually puts it 0.2 to 0.7 eV under the highest, and with nitrogen can put it further. Its conduction edge passes over up to as many empty levels that are spread over fewer than ten atoms.", "run_times": ["r²SCAN and HSE06 on the channel's crystal (8 atoms): 8 s on 16 vCPUs (Intel Xeon).", "melt, quench and vibrations of the glass with PET-MAD, 6 runs (110 atoms): 1,133 to 1,298 s each on 4 vCPUs (Intel Xeon).", "r²SCAN relaxation of the glass in the DFT code, 6 runs (110 atoms): 248 to 396 s each on 16 vCPUs (AMD EPYC, Intel Xeon).", "levels of the glass in the DFT code, once with HSE06 and twice with dielectric-dependent PBE0, 6 runs (110 atoms): 344 to 570 s each on 16 vCPUs (AMD EPYC).", "melt and quench of the insulator on the channel with PET-MAD, 10 runs (284 atoms): 977 to 1,609 s each on 16 vCPUs (AMD EPYC, Intel Xeon).", "r²SCAN relaxation of the stack in the DFT code, 10 runs (380 atoms): 268 to 787 s each on 16 vCPUs (Intel Xeon)."]}